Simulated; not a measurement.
{"material": "amorphous Sr₅₀Si₄₂Mg₈ oxide", "family": "silicate, aluminate and oxynitride glasses", "design": {"Al": 0, "Mg": 8, "Sr": 50, "La": 0, "Y": 0, "Sc": 0, "Ta": 0, "Ti": 0, "nitrogen": 0}, "nominal_atomic_percent": {"Sr": 20.66, "Si": 17.36, "Mg": 3.31, "O": 58.68}, "method": "A learned potential (a NEP fitted to r²SCAN) cooled 16 melts of about 400 atoms from 3652 K at 7 K/ps in LAMMPS. Anions were kept from pairing in the melts, and any percentage of N in the name is of the anions. The densities and neighbours are the potential's, at 300 K, over the 16 that stayed amorphous. The mean coordination counts the anions around a cation, which lie within 2.7 Å of Mg, 2.1 Å of Si and 3.3 Å of Sr. The neighbours are counted in the same way. The rest are means over small cells, which the potential quenched faster. r²SCAN in the DFT code relaxed the atoms without spin, in a cell whose volume the potential had set, and HSE06 was run on the result. A gap lies between a cell's highest filled and lowest empty levels at Γ, so tail and defect states count. The formation energy is from the elements' crystals and O₂ and N₂ molecules, with no correction. The quench is many orders of magnitude faster than any real melt's, and the glass has no hydrogen or pores, so a deposited film may be denser or lighter. This composition may crystallise or unmix when it is really melted.", "check_against_measurements": {"summary": "This method's density was compared with 56 measurements on bulk silicate, aluminate and oxynitride glasses, of which 23 were new after the potential's last refit. It was 4% low on average and 11% low at worst, in the only glass with Ta, and a change between two glasses was off by 3.7% (root mean square). Only one glass had Ti, and every one with nitrogen also had Mg, Sr, Sc, Y or La. The number density is the same quantity over the known mean mass, so it has the same errors. No deposited film was compared, and nor was any gap, formation energy or coordination number.", "properties": {"density": {"bar": "met", "least_change_taken_as_resolved": "8%"}, "number density": {"bar": "met", "least_change_taken_as_resolved": "8%"}}}, "density_g_per_cm3": {"mean": 3.643, "standard_error": 0.006}, "atoms_per_nm3": {"mean": 66.138, "standard_error": 0.111}, "mean_coordination": {"mean": 5.514, "standard_error": 0.012}, "formation_energy_ev_per_atom": {"mean": -3.155, "standard_error": 0.002}, "r2scan_gap_ev": {"mean": 4.269, "standard_error": 0.069}, "hse06_gap_ev": {"mean": 5.311, "standard_error": 0.071}, "each_glass_density_g_per_cm3": [3.654, 3.665, 3.635, 3.664, 3.646, 3.68, 3.618, 3.611, 3.663, 3.655, 3.618, 3.609, 3.661, 3.657, 3.613, 3.637], "neighbours": {"Mg": {"O": {"number": 4.665, "distance_angstrom": 2.058}}, "Si": {"O": {"number": 4.0, "distance_angstrom": 1.642}}, "Sr": {"O": {"number": 6.921, "distance_angstrom": 2.661}}}, "small_cells": {"asked": 6, "relaxed": 6, "with_hse06": 6, "whose_relaxation_ended_early": 0, "with_crystalline_order": 0}, "run_times": ["a learned potential's quench at 7 K/ps in LAMMPS, 4 melts to a run, 4 runs (399 to 402 atoms): 3,245 to 3,297 s each on 4 vCPUs (AMD EPYC).", "a learned potential's quench of 6 small cells in LAMMPS (82 atoms): 235 s on 4 vCPUs (AMD EPYC).", "r²SCAN relaxation, 6 runs (80 to 82 atoms): 35 to 110 s each on 16 vCPUs (AMD EPYC).", "r²SCAN single point, 6 runs (80 to 82 atoms): 7 to 12 s each on 16 vCPUs (AMD EPYC).", "HSE06 single point, 6 runs (80 to 82 atoms): 15 to 48 s each on 16 vCPUs (AMD EPYC, Intel Xeon)."]}